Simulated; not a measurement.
{"formula": "Ti3Pd2Zn", "space_group": "Pmmm", "property": "orbital make-up of the electronic states", "method": {"name": "r²SCAN, with Löwdin's projections of the states", "program": "our DFT code", "known_error": "In our tests on 61 crystals, our DFT code and VASP agreed within 0.05 eV on a centre and 1 point on a share nine times in ten, but another choice of orbitals often changes a share by 10 to 60% of itself, and typically moves a centre by 0.1 eV, or by 0.3 for an early metal's d and 0.7 for a metal's p."}, "notes": ["Our DFT code projects the states on free atoms' orbitals, made orthogonal by Löwdin's method, and our own script averages over energy, so counts and shares are approximate.", "A shell's centre is the mean energy of the middle 80% of its filled states, over all its element's atoms, and its marks are the means around their 10% and 90% points. Its count includes its share of the bonds, so a formally empty shell has one too.", "In our tests against measurement (in arXiv:1505.05245 and arXiv:2007.11150), r²SCAN put the d states of Zn and Cd 1.6 to 3.2 eV too high.", "Energies are from the Fermi level, and states are counted down to −12 eV, or −17 for Ti 3d and Zn 3d. A shell may have gaps between its marks, so its centre is a mean and needn't be a level. Weight in a distant band can pull a mark far out, and the centre too.", "Densities of states are of both spins, and are converged to about 5%, except beside narrow peaks and in dips. Those at the Fermi level are averaged over about 0.1 eV, so beside a steep edge they take in its tail.", "The rest of the states lies in shells that aren't named, such as most elements' outer s, or in no orbital, as between the atoms. Most metals' empty p shells aren't projected on, so their neighbours' counts and shares take in part of that weight.", "The remaining notes are on the crystal's structure and ground state.", "r²SCAN can give a metal moments that are too large, or that the real one lacks, and can choose the wrong order."], "values": {"filled_shells": {"Ti 3d": {"electrons_per_atom": 2.9, "centre_eV": -1.63, "lower_mark_eV": -4.5, "upper_mark_eV": -0.2}, "Pd 4d": {"electrons_per_atom": 9.2, "centre_eV": -3.8, "lower_mark_eV": -4.9, "upper_mark_eV": -2.3}, "Zn 3d": {"electrons_per_atom": 9.9, "centre_eV": -7.27, "lower_mark_eV": -7.5, "upper_mark_eV": -7.0}}, "states_at_the_fermi_level_per_eV_per_atom": 0.73, "mean_states_per_eV_per_atom_in_ranges_from_the_fermi_level": {"−1.5 to 0 eV": 0.84, "−0.3 to 0 eV": 0.83, "0 to 0.3 eV": 0.67, "0 to 1.5 eV": 0.93}, "shares_at_the_fermi_level_percent": {"Ti 3d": 70, "Pd 4d": 11, "the rest": 18}, "states_at_the_fermi_level_per_eV_per_atom_of_its_element": {"Ti 3d": 1.03, "Pd 4d": 0.24, "Zn 3d": 0.018}}, "structure": {"cell": {"a": 2.825, "b": 3.887, "c": 8.421}, "sites": [["Ti", "1a", 0, 0, 0], ["Ti", "2q", 0, 0, 0.3347], ["Pd", "2t", 0.5, 0.5, 0.1694], ["Zn", "1h", 0.5, 0.5, 0.5]], "relaxed_in": "r²SCAN", "starting_structure": "a calculated one from the Alexandria database"}, "ground_state": {"method": "r²SCAN", "program": "our DFT code", "energy_above_hull_meV_per_atom": 45, "magnetic_order": "antiferromagnetic"}, "notes_on_the_results": {"notes": ["Within 1.5 eV of the Fermi level the density of states, per eV and atom and averaged over about 0.1 eV, is highest (1.24) at +0.85 eV. Within 1.5 eV of the Fermi level it is lowest (0.63) at the lower end of that range.", "The remaining notes are on the crystal's structure and ground state.", "The crystal's relaxation began in space group P4/mmm with 6 atoms in the primitive cell, and didn't keep that symmetry."]}, "run_times": {"this_property": ["Our DFT code, r²SCAN single point with density of states (12 atoms, 325 k-points, 1,656-point k-mesh for the density of states, spin-polarised): 25 s on 16 vCPUs (AMD EPYC)."]}}